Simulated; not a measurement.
{"formula": "Cs2Si2Se5", "space_group": "C2/c", "property": "refractive index and optical absorption", "method": {"name": "r²SCAN+rVV10 by independent particles, moved to HSE06's gap, without excitons, local fields, phonons or spin–orbit coupling", "program": "dft", "known_error": "In our tests on 54 crystals with direct gaps over 1.2 eV, it missed the refractive index measured below the gap by 3% on average, while Abbe numbers were about a quarter too high, and absorption near the edge was often only half the measured."}, "notes": ["The onsets share the error of HSE06's gap. In our tests on 150 semiconductors to which it gave 1 to 4 eV, HSE06 missed the measured gap by 0.3 eV on average, and was up to about 1 eV too narrow in ionic ones.", "The remaining notes are on the crystal's structure and ground state.", "The gap in r²SCAN+rVV10 is typically 20 to 30% too narrow, by our tests."], "structure": {"cell": {"a": 16.11, "b": 16.287, "c": 9.711, "beta": 107.66}, "sites": [["Cs", "8f", 0.135, 0.0704, 0.1424], ["Cs", "8f", 0.1517, 0.3638, 0.3802], ["Si", "8f", 0.0634, 0.2049, 0.6217], ["Si", "8f", 0.1059, 0.3682, 0.8994], ["Se", "4e", 0, 0.5494, 0.25], ["Se", "4e", 0, 0.8815, 0.25], ["Se", "8f", 0.0442, 0.2833, 0.0313], ["Se", "8f", 0.114, 0.1309, 0.4777], ["Se", "8f", 0.1715, 0.2842, 0.7698], ["Se", "8f", 0.2054, 0.4411, 0.0525]], "relaxed_in": "r²SCAN+rVV10", "starting_structure": "a calculated one from the Materials Project"}, "values": {"refractive_index_at_long_wavelengths": 2.12, "electronic_permittivity": 4.48, "refractive_index_at_589_nm": 2.21, "refractive_index_at_589_nm_by_polarisation": {"at 34° from a": 2.2, "along b": 2.21, "at 51° from c": 2.22}, "birefringence_at_long_wavelengths": 0.018, "birefringence_at_589_nm": 0.023, "abbe_number": 16, "onset_of_direct_absorption_at_1_per_μm_eV": 3.77, "onset_above_band_gap_eV": 0.22, "onset_of_direct_absorption_at_10_per_μm_eV": 3.96, "direct_absorption_at_589_nm_per_μm": 0, "efficiency_of_an_ideal_solar_cell_0.5_μm_thick_by_direct_absorption_percent": 0.5}, "ground_state": {"method": "r²SCAN+rVV10", "program": "dft", "energy_above_hull_meV_per_atom": 0, "magnetic_order": "none"}, "notes_on_the_results": {"notes": ["Every transition is moved up by 0.54 eV, which makes the least direct gap 3.55 eV, as in HSE06. That is also its band gap, to within 0.02 eV.", "The transition across r²SCAN+rVV10's least direct gap, at Γ, is forbidden or nearly so: its Kane energy 2|p|²/m is under 0.01 eV. The first transition at that point whose mean Kane energy is 1 eV or more lies 0.35 eV higher.", "Some polarisation reaches 1 per μm at 3.71 eV, and at 3.84 eV all of them do, a spread of 0.13 eV. The first polarisation lies along b and the last along c, 90° apart.", "Up to 11 eV, the mean ε₂, smoothed by 0.1 eV, has peaks of 4.9 at 5.3 eV, 7.9 at 6.6 eV and 6.9 at 8.2 eV."]}, "run_times": {"this_property": ["HSE06 single point with band energies (36 atoms, 3 k-points, bands at 7 k-points): 41 s on 32 vCPUs (AMD EPYC).", "r²SCAN+rVV10 single point with independent-particle optics (36 atoms, 18 k-points, 419 bands, k·p interpolation between the k-points): 92 s on 16 vCPUs (AMD EPYC).", "r²SCAN+rVV10 single point with independent-particle optics (36 atoms, 18 k-points, 1 k-point for the optics, 84 empty bands): 56 s on 16 vCPUs (Intel Xeon).", "Together these used 61 vCPU-minutes."]}}